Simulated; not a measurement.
{"series": "Loss of an alkene from NEt2 in Zr(NEt2)Z3, in the gas", "what_changes": "the ligand Z, which stays", "about": "These values are gathered from the members' own records, and the series may have further members that aren't given here. A pair of members is compared in the methods that have both. The methods disagree on it if two put it in opposite orders, each by more than any stated margin, and it's otherwise too close to tell if one is within that margin. Signs are counted likewise. A percentage is null where the mean size is within the margin. Agreement between methods doesn't show that they're right.", "quantities": [{"quantity": "the reaction's enthalpy at 298 K, in kJ/mol", "methods_and_checks": ["Single points, in Gaussian bases, on PBE0-D3(BJ) structures, with shared vibrational and spin–orbit terms. CCSD(T) is in a triple-zeta basis, with MP2's correction to quadruple zeta. A member may never have been made. The check that follows covers only the members that are marked as within it. On 16 measured enthalpies of reductive elimination (of H2, CH4, SiH4 or a halogen, mostly from groups 13 and 14), ωB97M-V is off by a mean of 11 kJ/mol (3.7%), and passes the marks that were set beforehand."], "members": [{"member": "ZrCl3(NEt2) (Z = Cl)", "ωB97M-V": 83.4, "PBE0-D3(BJ)": 98.1, "r²SCAN-D4": 88.7, "ωB97M(2)": 88.7, "CCSD(T)": 84.0}, {"member": "Zr(NMe2)3(NEt2) (Z = NMe2, dimethylamido)", "ωB97M-V": 82.9, "PBE0-D3(BJ)": 95.9, "r²SCAN-D4": 87.5, "ωB97M(2)": 85.8, "CCSD(T)": 81.4}, {"member": "Zr(NEt2)4 (Z = NEt2, diethylamido)", "ωB97M-V": 72.6, "PBE0-D3(BJ)": 87.8, "r²SCAN-D4": 75.2, "ωB97M(2)": 75.6}, {"member": "Zr(NEt2)(OMe)3 (Z = OMe, methoxo)", "ωB97M-V": 78.1, "PBE0-D3(BJ)": 92.3, "r²SCAN-D4": 84.4, "ωB97M(2)": 81.8, "CCSD(T)": 77.4}], "agreement": {"margin": 4.0, "all methods": {"on_each_member's_sign": {"agree": 4, "disagree": 0}, "on_each_pair's_order": {"agree": 4, "disagree": 0, "too_close_to_tell": 2}}, "PBE0-D3(BJ) against ωB97M-V": {"on_each_member's_sign": {"agree": 4, "disagree": 0}, "on_each_pair's_order": {"agree": 4, "disagree": 0, "too_close_to_tell": 2}, "mean_difference": 14.3, "mean_absolute_difference_as_percent_of_the_mean_size": 18.0, "mean_absolute_difference_in_changes_between_members_as_percent_of_their_mean_size": 19.1}, "r²SCAN-D4 against ωB97M-V": {"on_each_member's_sign": {"agree": 4, "disagree": 0}, "on_each_pair's_order": {"agree": 4, "disagree": 0, "too_close_to_tell": 2}, "mean_difference": 4.7, "mean_absolute_difference_as_percent_of_the_mean_size": 5.9, "mean_absolute_difference_in_changes_between_members_as_percent_of_their_mean_size": 31.7}, "ωB97M(2) against ωB97M-V": {"on_each_member's_sign": {"agree": 4, "disagree": 0}, "on_each_pair's_order": {"agree": 4, "disagree": 0, "too_close_to_tell": 2}, "mean_difference": 3.72, "mean_absolute_difference_as_percent_of_the_mean_size": 4.7, "mean_absolute_difference_in_changes_between_members_as_percent_of_their_mean_size": 21.2}, "CCSD(T) against ωB97M-V": {"on_each_member's_sign": {"agree": 3, "disagree": 0}, "on_each_pair's_order": {"agree": 1, "disagree": 0, "too_close_to_tell": 2}, "mean_difference": -0.533, "mean_absolute_difference_as_percent_of_the_mean_size": 1.1, "mean_absolute_difference_in_changes_between_members_as_percent_of_their_mean_size": null}}}, {"quantity": "the saddle point's enthalpy over the separate reactants at 298 K, in kJ/mol", "methods_and_checks": ["Single points, in Gaussian bases, on PBE0-D3(BJ) structures, with shared vibrational and spin–orbit terms. CCSD(T) is in a triple-zeta basis, with MP2's correction to quadruple zeta. A member may never have been made. The check that follows covers only the members that are marked as within it. A check on 9 measured activation energies (of β-hydride elimination from alkyls of B, Al and Ga, and of the decay of SiH4, Si2H6 and GeH4) missed its marks, as only 5 gave a saddle in PBE0. With ωB97M-V added for such saddles, 9 of the same cases give one, and ωB97M-V is off by a mean of 10 kJ/mol (6.3%), and most on Si2H6, whose saddle lies under its products. Its changes between like molecules are 83% off, and too few are clear for a verdict."], "members": [{"member": "ZrCl3(NEt2) (Z = Cl)", "ωB97M-V": 308.5, "PBE0-D3(BJ)": 300.5, "r²SCAN-D4": 282.3, "ωB97M(2)": 305.4, "CCSD(T)": 304.4}, {"member": "Zr(NMe2)3(NEt2) (Z = NMe2, dimethylamido)", "ωB97M-V": 270.3, "PBE0-D3(BJ)": 263.7, "r²SCAN-D4": 260.3, "ωB97M(2)": 272.1, "CCSD(T)": 269.7}, {"member": "Zr(NEt2)4 (Z = NEt2, diethylamido)", "ωB97M-V": 259.9, "PBE0-D3(BJ)": 254.0, "r²SCAN-D4": 249.3, "ωB97M(2)": 262.1}, {"member": "Zr(NEt2)(OMe)3 (Z = OMe, methoxo)", "ωB97M-V": 274.3, "PBE0-D3(BJ)": 268.2, "r²SCAN-D4": 263.7, "ωB97M(2)": 275.2, "CCSD(T)": 273.8}], "agreement": {"margin": 4.0, "all methods": {"on_each_member's_sign": {"agree": 4, "disagree": 0}, "on_each_pair's_order": {"agree": 5, "disagree": 0, "too_close_to_tell": 1}}, "PBE0-D3(BJ) against ωB97M-V": {"on_each_member's_sign": {"agree": 4, "disagree": 0}, "on_each_pair's_order": {"agree": 5, "disagree": 0, "too_close_to_tell": 1}, "mean_difference": -6.65, "mean_absolute_difference_as_percent_of_the_mean_size": 2.4, "mean_absolute_difference_in_changes_between_members_as_percent_of_their_mean_size": 4.5}, "r²SCAN-D4 against ωB97M-V": {"on_each_member's_sign": {"agree": 4, "disagree": 0}, "on_each_pair's_order": {"agree": 5, "disagree": 0, "too_close_to_tell": 1}, "mean_difference": -14.3, "mean_absolute_difference_as_percent_of_the_mean_size": 5.2, "mean_absolute_difference_in_changes_between_members_as_percent_of_their_mean_size": 32.4}, "ωB97M(2) against ωB97M-V": {"on_each_member's_sign": {"agree": 4, "disagree": 0}, "on_each_pair's_order": {"agree": 5, "disagree": 0, "too_close_to_tell": 1}, "mean_difference": 0.45, "mean_absolute_difference_as_percent_of_the_mean_size": 0.7, "mean_absolute_difference_in_changes_between_members_as_percent_of_their_mean_size": 11.2}, "CCSD(T) against ωB97M-V": {"on_each_member's_sign": {"agree": 3, "disagree": 0}, "on_each_pair's_order": {"agree": 2, "disagree": 0, "too_close_to_tell": 1}, "mean_difference": -1.73, "mean_absolute_difference_as_percent_of_the_mean_size": 0.6, "mean_absolute_difference_in_changes_between_members_as_percent_of_their_mean_size": 9.4}}}]}